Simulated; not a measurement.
{"formula": "Ca6GeO8", "space_group": "Fm-3m", "property": "elastic stiffness", "method": {"name": "r²SCAN, from the stresses under strains of about 1% with the atoms relaxed, at 0 K", "program": "dft", "known_error": "In our tests of r²SCAN on semiconductors and insulators without moments, the bulk modulus was typically 6% from the measured one (167 crystals), and the shear modulus 4%, mostly too high (57)."}, "notes": ["The constants are the independent ones, in Voigt's notation.", "The first three moduli are a polycrystal's, as Hill's means of Reuss's and Voigt's bounds, and they give the sound speeds and the Debye temperature. The hydrostatic bulk modulus is a single crystal's, in the limit of zero pressure. The minimum conductivity is Cahill's estimate of what vibrations alone would carry in the same solid fully disordered, at high temperature, and isn't the crystal's.", "An elastically stable crystal can still have unstable vibrations.", "The remaining notes are on the crystal's structure and ground state.", "The gap in r²SCAN is typically 20 to 30% too narrow, by our tests."], "structure": {"cell": {"a": 9.4}, "sites": [["Ca", "24d", 0, 0.25, 0.25], ["Ge", "4a", 0, 0, 0], ["O", "8c", 0.25, 0.25, 0.25], ["O", "24e", 0.2092, 0, 0]], "relaxed_in": "r²SCAN", "starting_structure": "a calculated one from the Alexandria database"}, "values": {"bulk_modulus_GPa": 116, "shear_modulus_GPa": 75.6, "young_modulus_GPa": 186, "poisson_ratio": 0.23, "elastically_stable": true, "elastic_constants_GPa": {"C11": 222, "C12": 62.5, "C44": 72.9}, "density_g_per_cm3": 3.53, "hydrostatic_bulk_modulus_GPa": 116, "bulk_modulus_bounds_GPa": [116, 116], "shear_modulus_bounds_GPa": [75.5, 75.7], "universal_anisotropy_index": 0.01, "bulk_over_shear_modulus": 1.53, "young_moduli_along_x_y_z_GPa": [195, 195, 195], "linear_compressibilities_along_x_y_z_per_TPa": [2.88, 2.88, 2.88], "longitudinal_sound_speed_km_per_s": 7.84, "transverse_sound_speed_km_per_s": 4.63, "mean_sound_speed_km_per_s": 5.13, "debye_temperature_K": 636, "minimum_lattice_thermal_conductivity_W_per_m_K": 1.7}, "ground_state": {"method": "r²SCAN", "program": "dft", "energy_above_hull_meV_per_atom": 71, "magnetic_order": "none"}, "run_times": {"this_property": ["r²SCAN relaxation in a fixed cell for the elastic constants, 2 runs (15 atoms, 5×5×5 k-mesh): 8 s (3 steps) and 15 s (4 steps) on 16 vCPUs (AMD EPYC)."]}}